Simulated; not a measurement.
{"formula": "ZnSb", "space_group": "Pbca", "property": "Seebeck coefficient against doping and temperature", "of": {"carriers": "electrons"}, "method": {"name": "Boltzmann equation at a constant relaxation time, on r²SCAN's bands with spin–orbit coupling", "program": "The DFT code and BoltzTraP2 26.3.1", "known_error": "In our tests on 18 doped crystals with gaps under 1 eV in r²SCAN, it missed 76 measured coefficients by 24 μV/K in the median, and nine in ten by under 100. Our checks add no k-points between the lines that a note describes, so a value can occasionally be off by several times what they show, above all where many bands cross near an edge, as in a supercell."}, "notes": ["The undoped values hang on the gap, and the coefficient above all on the assumption that electrons and holes have the same relaxation time. At 300 K they hold only for a perfect crystal, since a real one's defects can outnumber so few carriers.", "Each mass is that of one parabolic band with as many electrons and the same conductivity or Seebeck coefficient. Those are of the electrons alone, and count the undoped crystal's own among them.", "The values without an axis are for grains of all orientations side by side.", "While one sign of carrier conducts, the coefficient depends on how the relaxation time changes with energy, and not on its length. The second set of values has scattering in proportion to the density of states, which in doped crystals missed measurements by more, nearly always falling short, and sometimes had the wrong sign.", "Doping only moves the Fermi level in the static crystal's bands, which is crude at 10²¹ per cm³. Phonon drag and polarons are left out, and whether the crystal can be so doped or so heated isn't calculated."], "caution": "Some of these results are doubtful; see the notes after them.", "values": {"net_doping_per_cm3": [1e+18, 1e+19, 1e+20, 1e+21], "seebeck_coefficient_microvolt_per_K": {"300 K": [-446, -254, -99, -43], "600 K": [-258, -348, -180, -85], "900 K": [-102, -251, -245, -119]}, "seebeck_coefficient_with_scattering_by_density_of_states_microvolt_per_K": {"300 K": [null, null, null, 8], "600 K": [null, -257, null, 2], "900 K": [null, null, -142, -19]}, "seebeck_coefficient_by_axis_microvolt_per_K": {"a": {"300 K": [-446, -253, -97, -53], "600 K": [-254, -348, -182, -104], "900 K": [-103, -257, -257, -142]}, "b": {"300 K": [-448, -256, -104, -40], "600 K": [-388, -360, -187, -76], "900 K": [-246, -330, -247, -104]}, "c": {"300 K": [null, null, null, -38], "600 K": [-157, -335, -171, -77], "900 K": [-4, -175, -232, -112]}}, "conductivity_over_relaxation_time_1e18_per_ohm_m_s": {"300 K": [null, 1.7, 15, 85], "600 K": [0.33, 1.5, 13, 82], "900 K": [1.5, 1.9, 11, 76]}, "conductivity_over_relaxation_time_by_axis_1e18_per_ohm_m_s": {"a": {"300 K": [0.15, 1.5, 13, 73], "600 K": [0.29, 1.3, 11, 75], "900 K": [1.4, 1.7, 9.7, 74]}, "b": {"300 K": [0.19, 1.8, 16, 110], "600 K": [0.31, 1.6, 15, 98], "900 K": [1.3, 1.9, 12, 87]}, "c": {"300 K": [null, null, 16, 76], "600 K": [0.39, 1.5, 13, 73], "900 K": [1.9, 2.1, 11, 67]}}, "undoped_seebeck_coefficient_microvolt_per_K": {"300 K": null, "600 K": -99, "900 K": -79}, "undoped_seebeck_coefficient_with_scattering_by_density_of_states_microvolt_per_K": {"300 K": null, "600 K": null, "900 K": null}, "undoped_seebeck_coefficient_by_axis_microvolt_per_K": {"a": {"300 K": -143, "600 K": -94, "900 K": -79}, "b": {"300 K": -454, "600 K": -292, "900 K": -228}, "c": {"300 K": null, "600 K": null, "900 K": 18}}, "undoped_conductivity_over_relaxation_time_1e18_per_ohm_m_s": {"300 K": 0.0039, "600 K": 0.29, "900 K": 1.5}, "undoped_conductivity_over_relaxation_time_by_axis_1e18_per_ohm_m_s": {"a": {"300 K": 0.0034, "600 K": 0.25, "900 K": 1.3}, "b": {"300 K": 0.0031, "600 K": 0.23, "900 K": 1.3}, "c": {"300 K": null, "600 K": 0.37, "900 K": 1.9}}, "undoped_carriers_of_each_sign_per_cm3": {"300 K": 1.3e+16, "600 K": 1.1e+18, "900 K": 6.9e+18}, "fermi_level_above_the_conduction_band_bottom_eV": {"300 K": [-0.06, 0.0, 0.1, 0.32], "600 K": [-0.17, -0.07, 0.07, 0.3], "900 K": [-0.21, -0.16, 0.01, 0.27]}, "conductivity_mass_in_electron_masses": {"300 K": [null, 0.16, 0.19, 0.33], "600 K": [0.2, 0.2, 0.22, 0.34], "900 K": [0.24, 0.25, 0.26, 0.37]}, "seebeck_mass_in_electron_masses": {"300 K": [0.69, 0.7, 0.76, 1.4], "600 K": [0.8, 0.8, 0.87, 1.5], "900 K": [0.98, 0.98, 1.0, 1.5]}, "highest_power_factor_over_relaxation_time_1e10_W_per_m_K2_s": {"300 K": null, "600 K": 59, "900 K": 110}, "doping_at_that_power_factor_per_cm3": {"300 K": null, "600 K": 1e+21, "900 K": 1e+21}, "seebeck_coefficient_at_that_power_factor_microvolt_per_K": {"300 K": null, "600 K": -85, "900 K": -119}, "with_a_coefficient_of_at_least_100_microvolt_per_K": {"highest_power_factor_over_relaxation_time_1e10_W_per_m_K2_s": {"300 K": null, "600 K": 51}, "doping_at_that_power_factor_per_cm3": {"300 K": null, "600 K": 5e+20}, "seebeck_coefficient_at_that_power_factor_microvolt_per_K": {"300 K": null, "600 K": -100}}, "gap_of_these_bands_eV": 0.34}, "structure": {"cell": {"a": 6.218, "b": 7.732, "c": 8.136}, "sites": [["Zn", "8c", 0.0366, 0.1041, 0.1267], ["Sb", "8c", 0.1416, 0.5832, 0.8913]], "relaxed_in": "r²SCAN", "starting_structure": "a measured one from the Crystallography Open Database"}, "ground_state": {"method": "r²SCAN", "program": "dft", "energy_above_hull_meV_per_atom": 1, "magnetic_order": "none"}, "notes_on_the_results": {"notes": ["The undoped crystal's own electrons and holes change the coefficient by 10 μV/K or more up to 10¹⁹ per cm³ at 600 K and up to 10¹⁹ at 900 K, and the second set's often at heavier doping and lower temperature too. Those values hang on the gap, and on giving electrons and holes the same relaxation time. r²SCAN usually makes a gap too narrow.", "The bands have a gap of 0.34 eV, against a gap of 0.36 eV without spin–orbit coupling.", "Within 0.3 eV of their bottom, the conduction bands have minima at a point near k = (0, 0, 0.38) (2 valleys), at a point near k = (0.27, 0.25, 0.12) (8 valleys, 0.01 eV higher), at a point near k = (0, 0.44, 0) (2 valleys, 0.13 eV higher), at a point near k = (0.28, 0.25, 0) (4 valleys, 0.23 eV higher) and further off at other points. Here k is in the reciprocal axes of the conventional cell. Valleys with a barrier of under 15 meV between them count as one. Where two bands cross, the interpolation can make the crossing look like a valley.", "The sums count the calculated bands' states within 1.2 eV of the band edges, with BoltzTraP2's limit on the Fermi function's argument (fd._FD_XMAX) set to 60. For the second set, our script finds the mean squared velocity at each energy in bins of 0.005 meV, on up to eight randomly shifted k-meshes.", "BoltzTraP2 interpolated the bands from 1,752 k-points that symmetry leaves distinct, and misses further points near the edges by about 4 meV. The crystal's lattice planes lie up to 8.1 Å apart, so each k-point near a band edge was put on a line of 16 across the zone, at right angles to those planes. As a check, the sums were repeated with lines of half as many, and with a Fourier series that is smoother from one line to the next, each time with other random shifts. That changes the given tables of Seebeck coefficients and conductivities by 5% or less, with a coefficient's size taken as at least 86 μV/K and at most 500. Any that it changes by over 5%, or doesn't give, is null, as is an axis's coefficient wherever its conductivity is. So is any mass or power factor that rests on one, or itself changes by over 10%, or whose best doping isn't settled.", "The highest power factor is sought among the dopings of 10¹⁷ to 10²¹ per cm³ that give the coefficient the carriers' own sign, and leave the Fermi level within 0.5 eV of the gap. At 600 and 900 K it is still rising at one of those limits. At 600 K its coefficient is under 100 μV/K in size, so the carriers' own conduction of heat would leave a poor thermoelectric.", "The remaining notes are on the crystal's structure and ground state.", "In r²SCAN, a gap as narrow as this crystal's is often half the real one, or less."]}, "run_times": {"this_property": ["r²SCAN+SOC single point with band energies, 5 runs (16 atoms, 48 k-points): from 26 s (bands at 26 k-points) to 1.9 min (bands at 167 k-points) on 16 vCPUs (AMD EPYC), summing to 6.7 min.", "r²SCAN+SOC single point with band energies, 7 runs (16 atoms, 48 k-points): from 3.0 min (bands at 170 k-points) to 5.9 min (bands at 171 k-points) on 16 vCPUs (Intel Xeon), summing to 28 min.", "BoltzTraP2, band interpolation and Boltzmann transport, 3 runs (16 atoms, 10 bands): from 25 s (1,752 irreducible k-points) to 43 s (1,547 irreducible k-points) on 4 vCPUs (AMD EPYC), summing to 1.7 min.", "BoltzTraP2, band interpolation and search for valleys (16 atoms, 10 bands, 563 irreducible k-points): 9 s on 4 vCPUs (AMD EPYC).", "Together these used 9.3 vCPU-hours."]}}